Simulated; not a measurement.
{"formula": "Ni3S4", "space_group": "Fd-3m", "property": "relaxed structure and ground state", "method": {"name": "LAK", "program": "VASP 6.6.1", "in_general": "The crystal is relaxed with density functional theory in VASP, a plane-wave PAW code, using LAK, a meta-GGA functional, with spin. DFT starts from a learned potential's guess (PET-MAD or PET-OMat) where that lies near the starting structure, and from the starting structure too where the guess goes far. A few collinear magnetic orders are tried wherever a moment survives, and the relaxation keeps the starting symmetry unless such an order lowers it. All this is at 0 K, for perfectly ordered crystals, without zero-point energy, spin–orbit coupling, a Hubbard U or long-range dispersion forces. VASP gives the energies, forces and stresses, and our own optimiser moves the atoms and the cell, with the stress corrected for the finite cutoff.", "caveats": ["The ground state's runs didn't search the filling of the open d or f shell, so a state of lower energy, perhaps with a gap, may have been missed."]}, "values": {"volume_Å3_per_atom": 16.43, "density_g_per_cm3": 4.39, "formation_energy_eV_per_atom": -0.488, "band_gap_eV": 0.0, "magnetic_order": "ferrimagnetic", "net_spin_moment_μB_per_formula_unit": 0.0, "largest_atomic_spin_moment_μB": 1.33}, "structure": {"origin_choice": 2, "cell": {"a": 9.727}, "sites": [["Ni", "8a", 0.125, 0.125, 0.125], ["Ni", "16d", 0.5, 0.5, 0.5], ["S", "32e", 0.2583, 0.2583, 0.2583]], "relaxed_in": "LAK", "starting_structure": "a measured one from the Crystallography Open Database", "before_relaxation": {"space_group": "Fd-3m", "origin_choice": 2, "cell": {"a": 9.457}, "sites": [["Ni", "8a", 0.125, 0.125, 0.125], ["Ni", "16d", 0.5, 0.5, 0.5], ["S", "32e", 0.26, 0.26, 0.26]]}}, "measured": ["Measured at an unlisted temperature: a = 9.457 Å (Arkiv for Mineralogi och Geologi 24, 1, 1947; COD 9009863). Cells that old were often given in kX units, and so may be 0.2% too short. The relaxed volume is 8.8% larger. In the measured cell, the relaxed fractional coordinates put every atom within 0.03 Å of its measured place."], "notes_on_the_results": {"notes": ["Relaxed Ni₃S₄: space group Fd-3m, 14 atoms in the primitive cell, 16.43 Å³ per atom, 4.39 g/cm³", "Neighbours: Ni1 has 4 S at 2.25 Å [NiS₄ tetrahedron]. Ni2 has 6 S at 2.35 Å [NiS₆ octahedron, angles 86 to 94°]. S has 4 Ni (1 at 2.25 and 3 at 2.35 Å). The shortest Ni–Ni distance is 3.44 Å.", "Formation energy: −0.488 eV per atom, from ferromagnetic fcc Ni (space group Fm-3m) and orthorhombic S₈ (space group Fddd).", "Magnetism: ferrimagnetic, with no net moment. Spins are parallel out to 3.44 Å, and opposed in all of the Ni1–Ni2 pairs at 4.03 Å and in none of the Ni1–Ni1 pairs at 4.21 Å. The moments within atomic spheres, whose radii are about 0.4 of each atom's shortest bond and so grow with it, are Ni1 1.33, Ni2 −0.97, S 0.10 μB.", "This is the lowest state found from 13 collinear starts. On one structure close to the final one, rougher runs with fewer k-points give the states these energies in meV per Ni, by the share of pairs that are opposed: this order (none of Ni2–Ni2 at 3.44 Å, all of Ni1–Ni2 at 4.03 Å and none of Ni1–Ni1 at 4.21 Å), −169; 2/3 of Ni2–Ni2 at 3.44 Å, half of Ni1–Ni2 at 4.03 Å and none of Ni1–Ni1 at 4.21 Å, −84; 2/3 of Ni2–Ni2 at 3.44 Å, half of Ni1–Ni2 at 4.03 Å and all of Ni1–Ni1 at 4.21 Å, −51; parallel (0.2 μB on only 1/3 of the Ni), 0. With each relaxed and with the full k-points, this state lies 135 meV per Ni below the state without moments. The list leaves out further states, from −45 up.", "Band gap (LAK): none, so it is a metal. The density of states at the Fermi level, averaged over about 0.1 eV, is 0.46 per eV per atom. Its spin polarisation is 100%, in favour of the spin of the negative moments. It is a half-metal: the spin of the positive moments has a gap of 1.05 eV, with the Fermi level 0.18 eV above the gap's lower edge."]}, "run_times": {"this_calculation": ["VASP, LAK single point, 11 runs (14 atoms): from 3.5 min (128 k-points, light settings) to 1.8 h (5×5×5 k-mesh, spin-polarised, light settings) on 4 vCPUs, summing to 5.3 h.", "VASP, LAK single point, 7 runs (spin-polarised): from 2.9 min to 70 min (both of those: 14 atoms, 5×5×5 k-mesh, light settings) on 16 vCPUs, summing to 2.0 h.", "The learned potential PET-OMat, finite-difference Hessian to precondition DFT's relaxation, 4 runs: from 10 s to 19 s (both of those: 14 atoms) on 4 vCPUs (AMD EPYC), summing to 57 s.", "VASP, LAK relaxation, 4 runs: from 5.5 min (14 atoms, 5×5×5 k-mesh, 4 steps) to 80 min (28 atoms, 64 k-points, spin-polarised, 4 steps) on 16 vCPUs, summing to 1.7 h.", "VASP, LAK single point with band energies (14 atoms, 6×6×6 k-mesh, bands at 40 k-points, spin-polarised): 8.4 min on 16 vCPUs (AMD EPYC).", "Together these used 83 vCPU-hours."]}}